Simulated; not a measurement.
{"material": "amorphous SiO₂/largely crystalline HfO₂ with an oxide layer of 75% Dy and 25% Sm", "family": "dipole layers between amorphous silica and largely crystalline hafnia", "design": {"dopant": "Dy", "codopant": "Sm", "share": 25}, "added_cations_1e14_per_cm2": {"Dy": 5.44, "Sm": 1.81}, "method": "Learned potentials made this structure. NEP89 quenched the two films, and PET-MAD relaxed them, and then, with every mass set to 25 u, melted the middle of the stack at 5000 K, held it at 3200 K for 4.5 ps, cooled it to 1400 K in 9 ps and then to 100 K, and relaxed it. r²SCAN in our DFT code at 500 eV (PAW, Γ point, dipole correction) then relaxed it for up to 12 steps, towards 0.12 eV/Å. Atoms tagged 0 stayed where the potentials put them, and those tagged 2 moved as one body. The undoped stacks' and crystalline oxides' values were calculated beforehand in our DFT code, with the same PAW files. A threshold shift is the vacuum step of a blank, which is the same stack with a layer of HfO₂, less this stack's. The learned potential is poor for open 4f shells, so it melted Y in place of Dy, and only the DFT relaxation tells the two apart. There Dy is trivalent, with its 4f electrons held in the core, so their levels are left out of the gap. The learned potential is poor for open 4f shells, so it melted Y in place of Sm, and only the DFT relaxation tells the two apart. There Sm is trivalent, with its 4f electrons held in the core, so their levels are left out of the gap.", "check_against_measurements": "This method missed its check: for six elements, differences between mean shifts were 0.32 V off, where 0.25 was allowed and predicting no change gives 0.44. That supports a large change's direction, and not its size. The other quantities are unchecked. Measured with Dy alone, in other stacks: about −0.25 V from a 1 nm cap, of which an unknown share reached the interface (Van Elshocht et al., Journal of Vacuum Science and Technology B 27, 209, 2009). No measured shift was compared for Sm.", "limits": "There is no silicon channel, gate metal or fixed charge, and the layer was put at the interface by hand. The potentials have no explicit long-range electrostatics. PET-MAD's energies favour large dipoles more than r²SCAN's do, so it probably exaggerates differences between layers. The slab's free faces can set its gap. The melt's height is fixed by an assumed volume for each oxide, which the added thickness mostly repeats.", "note": "This is one small glass. Its step scatters from glass to glass by 0.6 to 1.2 V, depending on the layer, so only the mean of many is a prediction. A state's shares are as our DFT code divides it among the atoms, and another division would give other shares.", "caution": "Some of these results are doubtful; see the notes after them.", "zero_of_the_shifts": "The blank only adds HfO₂ to HfO₂, which should shift nothing, yet its vacuum step lies 0.26 ± 0.05 V from that of the stack with no layer, for an unknown cause. So the zero of these shifts is unsure by about that much, and those from the blank were mostly more negative than the measured ones.", "threshold_shift_of_all_cells_V": {"mean": -0.396, "standard_error": 0.062, "cells": 128, "mean_from_the_stack_with_no_layer": -0.131}, "r2SCAN": {"vacuum_step_hafnia_less_silica_eV": 0.235, "slab_gap_eV": 2.948, "highest_filled_state_shares": {"O": 0.92, "Si": 0.0, "Hf": 0.07, "Sm": 0.0, "Dy": 0.01}, "lowest_empty_state_shares": {"O": 0.56, "Si": 0.32, "Hf": 0.0, "Sm": 0.0, "Dy": 0.11}, "threshold_shift_V": -1.185, "largest_force_left_eV_per_angstrom": 0.082, "dopants": {"Dy": {"effective_coordination_number": 4.59, "oxygen_bond_angstrom": 2.191, "share_of_its_oxygens_on_Si": 0.6, "share_of_its_oxygens_on_Hf": 0.36}, "Sm": {"effective_coordination_number": 5.7, "oxygen_bond_angstrom": 2.349, "share_of_its_oxygens_on_Si": 0.56, "share_of_its_oxygens_on_Hf": 0.44}}, "Si_O_Si_bridges": 40, "oxygens_on_one_Si": 16, "O_O_bonds": 0}, "structure_from_the_learned_potentials": {"cell_angstrom": [10.5, 10.5, 29.0], "elements": "O O O O Si O O Si O O O Si O O Si O O Si O O O O O O O O O O Si O Si O Si O O Si O Si O O O O Si O Si O O Si O O Si Si Si O O Si O O O O O Si Si O Si Si O Si Si Si O O O O O O O O O O Hf Hf Hf Hf Hf O Hf O O Hf Hf O O O O O O O O Hf O O O Hf Hf O Hf O O Hf Hf O Hf O O Hf O O O O O O Hf O O Hf Hf Hf O O Hf Hf Hf O Hf O O O O O O O O O Sm O O O Dy Dy Sm O Dy O O Dy O O O O O Dy O Dy", "tags": "01000010101100001000110010110110011101110110101010101000111111100011011021212121222121112212122222112212122111122221211112211211211122221111122111111111111111111111", "positions_angstrom": [[1.927, 1.31, 7.515], [5.265, 5.379, 12.781], [3.949, 4.829, 5.744], [0.362, 1.265, 5.394], [1.901, 1.433, 5.882], [4.692, 8.739, 5.26], [4.743, 7.78, 11.732], [2.369, 4.428, 5.874], [0.929, 4.857, 14.649], [0.579, 6.617, 7.318], [9.137, 7.75, 12.716], [5.088, 6.954, 13.082], [9.398, 4.539, 7.095], [5.057, 4.369, 7.945], [8.849, 8.543, 5.94], [2.846, 0.21, 5.368], [0.558, 8.377, 8.971], [0.757, 1.27, 8.632], [10.086, 7.746, 5.219], [2.122, 8.178, 5.739], [7.836, 9.738, 11.619], [6.71, 3.234, 12.939], [7.41, 8.107, 5.307], [7.438, 3.297, 8.32], [5.526, 2.307, 9.592], [5.612, 6.641, 6.554], [4.744, 7.811, 9.209], [2.56, 8.543, 10.628], [5.364, 5.053, 6.514], [9.433, 1.895, 12.921], [2.152, 0.622, 14.47], [6.166, 9.104, 7.378], [8.04, 3.655, 6.843], [1.163, 10.163, 15.328], [10.161, 5.79, 9.213], [9.739, 7.456, 8.777], [9.86, 1.13, 7.827], [4.42, 7.938, 15.764], [3.187, 2.015, 10.472], [0.668, 2.631, 9.562], [2.357, 2.89, 5.321], [8.794, 7.796, 10.064], [6.594, 4.606, 12.119], [6.804, 4.389, 6.033], [1.825, 3.7, 14.059], [1.598, 4.3, 7.33], [1.449, 2.156, 14.522], [5.981, 8.136, 6.07], [5.073, 0.965, 11.923], [1.528, 5.65, 5.119], [4.604, 1.264, 10.404], [9.491, 1.085, 6.24], [6.088, 3.701, 9.105], [8.904, 10.156, 5.788], [3.611, 9.394, 7.566], [0.962, 7.053, 5.801], [3.207, 5.942, 10.381], [0.017, 9.354, 11.371], [7.882, 5.5, 12.527], [1.232, 0.219, 9.766], [6.361, 4.558, 10.487], [9.009, 8.69, 11.409], [3.754, 7.436, 10.44], [8.875, 8.168, 7.514], [4.966, 9.235, 8.457], [0.256, 5.11, 7.833], [1.733, 3.562, 12.382], [8.104, 6.801, 13.471], [3.306, 9.262, 5.967], [1.156, 9.165, 10.219], [4.915, 10.385, 9.575], [8.444, 2.309, 6.02], [2.542, 6.558, 23.818], [2.573, 0.087, 20.204], [2.538, 1.309, 23.821], [4.184, 0.46, 18.126], [6.04, 8.998, 23.877], [6.017, 5.53, 20.217], [4.287, 1.348, 21.867], [0.924, 9.418, 18.346], [9.54, 5.187, 22.347], [4.29, 2.602, 23.451], [0.791, 7.85, 23.449], [9.075, 2.649, 17.418], [7.789, 7.851, 23.449], [0.153, 1.268, 17.729], [0.629, 7.235, 19.818], [9.471, 0.046, 20.248], [7.789, 1.351, 21.866], [0.79, 2.6, 23.45], [0.691, 0.95, 19.659], [2.54, 8.999, 23.881], [6.592, 7.563, 13.454], [0.792, 4.072, 22.061], [0.786, 1.35, 21.865], [2.54, 3.75, 23.879], [9.539, 6.555, 23.819], [7.787, 6.601, 21.864], [8.409, 6.018, 17.618], [3.071, 9.142, 18.415], [6.038, 6.558, 23.819], [9.54, 3.746, 23.872], [2.518, 7.87, 19.904], [2.542, 10.437, 22.352], [8.208, 2.231, 14.328], [6.04, 1.309, 23.821], [6.04, 5.187, 22.348], [9.998, 2.631, 19.734], [9.257, 7.902, 19.903], [10.277, 10.168, 16.714], [3.931, 1.644, 19.746], [7.79, 9.324, 22.061], [6.04, 10.438, 22.351], [9.54, 8.995, 23.872], [6.04, 3.749, 23.876], [7.39, 2.142, 19.91], [4.288, 6.599, 21.862], [8.575, 9.212, 17.349], [3.4, 3.891, 14.508], [0.227, 3.805, 17.443], [6.975, 7.76, 18.929], [4.29, 4.072, 22.062], [4.29, 7.849, 23.449], [5.658, 2.74, 15.88], [6.397, 0.052, 20.227], [7.79, 2.602, 23.45], [7.952, 9.429, 19.36], [7.91, 6.036, 19.536], [4.29, 9.322, 22.062], [2.316, 5.304, 20.293], [0.825, 4.192, 19.307], [4.13, 6.298, 19.64], [9.542, 10.437, 22.349], [0.794, 9.323, 22.062], [2.54, 5.187, 22.349], [7.789, 4.074, 22.06], [5.558, 2.709, 19.784], [3.879, 4.95, 18.236], [6.624, 0.841, 14.289], [3.08, 8.382, 16.502], [0.765, 6.146, 18.207], [9.54, 1.305, 23.822], [0.789, 6.598, 21.864], [7.897, 3.734, 18.77], [5.836, 0.698, 16.576], [8.529, 6.687, 14.994], [5.627, 9.067, 15.828], [8.69, 3.674, 15.686], [0.725, 1.504, 11.894], [6.151, 9.841, 12.844], [4.821, 2.289, 13.831], [4.072, 7.568, 14.164], [2.317, 3.961, 10.351], [2.179, 2.564, 19.453], [2.09, 0.274, 12.897], [10.134, 5.514, 16.251], [8.932, 1.078, 15.849], [7.63, 1.121, 18.203], [3.718, 0.726, 14.939], [9.794, 5.349, 20.243], [5.26, 6.555, 16.119], [7.227, 7.536, 16.717], [4.567, 7.886, 18.563], [4.523, 4.525, 16.364]]}, "structure_after_r2SCAN": {"cell_angstrom": [10.5, 10.5, 29.0], "elements": "O O O O Si O O Si O O O Si O O Si O O Si O O O O O O O O O O Si O Si O Si O O Si O Si O O O O Si O Si O O Si O O Si Si Si O O Si O O O O O Si Si O Si Si O Si Si Si O O O O O O O O O O Hf Hf Hf Hf Hf O Hf O O Hf Hf O O O O O O O O Hf O O O Hf Hf O Hf O O Hf Hf O Hf O O Hf O O O O O O Hf O O Hf Hf Hf O O Hf Hf Hf O Hf O O O O O O O O O Sm O O O Dy Dy Sm O Dy O O Dy O O O O O Dy O Dy", "tags": "01000010101100001000110010110110011101110110101010101000111111100011011021212121222121112212122222112212122111122221211112211211211122221111122111111111111111111111", "positions_angstrom": [[1.927, 1.31, 7.515], [5.206, 5.091, 12.694], [3.949, 4.829, 5.744], [0.362, 1.265, 5.394], [1.901, 1.433, 5.882], [4.692, 8.739, 5.26], [4.707, 7.556, 11.672], [2.369, 4.428, 5.874], [0.624, 4.567, 14.567], [0.579, 6.617, 7.318], [9.107, 7.51, 12.658], [5.022, 6.667, 12.989], [9.398, 4.539, 7.095], [5.057, 4.369, 7.945], [8.849, 8.543, 5.94], [2.846, 0.21, 5.368], [0.521, 8.342, 9.01], [0.757, 1.27, 8.632], [10.086, 7.746, 5.219], [2.122, 8.178, 5.739], [7.691, 9.528, 11.799], [6.646, 2.96, 12.786], [7.41, 8.107, 5.307], [7.438, 3.297, 8.32], [5.512, 2.331, 9.666], [5.612, 6.641, 6.554], [4.724, 7.821, 9.202], [2.532, 8.522, 10.621], [5.364, 5.053, 6.514], [9.359, 1.66, 12.82], [2.031, 0.337, 14.328], [6.166, 9.104, 7.378], [8.04, 3.655, 6.843], [0.987, 9.962, 15.187], [10.118, 5.785, 9.196], [9.69, 7.448, 8.804], [9.86, 1.13, 7.827], [4.247, 7.634, 15.607], [3.193, 1.978, 10.521], [0.674, 2.636, 9.53], [2.357, 2.89, 5.321], [8.7, 7.78, 10.047], [6.595, 4.385, 12.068], [6.804, 4.389, 6.033], [1.666, 3.552, 13.989], [1.598, 4.3, 7.33], [1.413, 1.928, 14.265], [5.981, 8.136, 6.07], [5.01, 0.72, 11.881], [1.528, 5.65, 5.119], [4.606, 1.216, 10.41], [9.491, 1.085, 6.24], [6.085, 3.688, 9.1], [8.904, 10.156, 5.788], [3.611, 9.394, 7.566], [0.962, 7.053, 5.801], [3.112, 5.915, 10.224], [-0.094, 9.287, 11.375], [7.885, 5.22, 12.557], [1.16, 0.191, 9.773], [6.411, 4.554, 10.444], [8.914, 8.58, 11.457], [3.693, 7.386, 10.381], [8.875, 8.168, 7.514], [4.966, 9.235, 8.457], [0.256, 5.11, 7.833], [1.652, 3.517, 12.315], [8.075, 6.569, 13.428], [3.306, 9.262, 5.967], [1.096, 9.137, 10.27], [4.948, 10.436, 9.476], [8.444, 2.309, 6.02], [2.229, 5.993, 23.734], [2.284, -0.439, 20.121], [2.225, 0.744, 23.737], [3.869, 0.008, 18.068], [5.726, 8.433, 23.793], [5.708, 5.06, 20.113], [3.974, 0.783, 21.783], [0.699, 9.044, 18.16], [9.227, 4.622, 22.263], [3.977, 2.036, 23.367], [0.478, 7.285, 23.365], [8.783, 2.208, 17.343], [7.476, 7.286, 23.364], [-0.175, 0.815, 17.657], [0.316, 6.675, 19.784], [9.201, -0.488, 20.167], [7.476, 0.786, 21.782], [0.477, 2.035, 23.366], [0.399, 0.424, 19.562], [2.227, 8.434, 23.796], [6.526, 7.252, 13.397], [0.478, 3.507, 21.977], [0.473, 0.784, 21.781], [2.227, 3.185, 23.794], [9.225, 5.99, 23.735], [7.474, 6.035, 21.78], [8.066, 5.524, 17.485], [2.794, 8.685, 18.354], [5.725, 5.992, 23.735], [9.227, 3.181, 23.788], [2.175, 7.372, 19.801], [2.229, 9.872, 22.268], [8.082, 1.905, 14.208], [5.726, 0.743, 23.737], [5.726, 4.622, 22.264], [9.669, 2.113, 19.649], [8.959, 7.38, 19.79], [10.064, 9.774, 16.555], [3.634, 1.152, 19.697], [7.476, 8.759, 21.977], [5.727, 9.872, 22.267], [9.227, 8.43, 23.788], [5.727, 3.184, 23.792], [7.14, 1.654, 19.852], [3.974, 6.033, 21.778], [8.367, 8.814, 17.239], [3.191, 3.815, 14.506], [-0.046, 3.313, 17.37], [6.702, 7.302, 18.768], [3.976, 3.506, 21.978], [3.976, 7.284, 23.365], [5.392, 2.475, 15.834], [6.125, -0.476, 20.118], [7.477, 2.036, 23.366], [7.686, 8.946, 19.247], [7.592, 5.538, 19.416], [3.977, 8.757, 21.978], [1.98, 4.797, 20.219], [0.523, 3.666, 19.244], [3.8, 5.827, 19.59], [9.228, 9.872, 22.265], [0.48, 8.758, 21.978], [2.227, 4.621, 22.265], [7.476, 3.508, 21.976], [5.287, 2.175, 19.727], [3.544, 4.473, 18.199], [6.439, 0.641, 14.239], [2.929, 8.095, 16.36], [0.467, 5.648, 18.134], [9.227, 0.74, 23.738], [0.476, 6.033, 21.78], [7.59, 3.274, 18.706], [5.559, 0.37, 16.531], [8.484, 6.461, 14.954], [5.47, 8.744, 15.569], [8.438, 3.296, 15.612], [0.698, 1.443, 11.883], [5.927, 9.564, 12.952], [4.614, 2.142, 13.722], [3.932, 7.24, 14.014], [2.301, 3.912, 10.345], [1.863, 2.045, 19.406], [2.003, 0.015, 12.747], [9.868, 5.079, 16.242], [8.743, 0.695, 15.701], [7.396, 0.676, 18.124], [3.58, 0.422, 14.832], [9.479, 4.822, 20.15], [5.063, 6.264, 16.022], [7.053, 7.16, 16.595], [4.259, 7.396, 18.503], [4.33, 4.26, 16.357]]}, "notes_on_the_results": {"known_limit": "Where our DFT code holds a lanthanide's 4f shell in the core, it uses pslibrary's PAW files with an added f projector. That projector was set by agreement with VASP, so a repeat in VASP isn't wholly independent. "}, "run_times": ["melt and quench of 2 cells with the learned potential PET-MAD, 64 runs (164 atoms): 2,102 to 5,793 s each on 4 vCPUs (AMD EPYC, Intel Xeon).", "r²SCAN relaxation in our DFT code, 128 runs (164 atoms): 162 to 1,256 s each on 16 vCPUs (AMD EPYC, Intel Xeon).", "HSE06 single point in our DFT code, 4 runs (164 atoms): 432 to 1,277 s each on 16 vCPUs (AMD EPYC, Intel Xeon)."]}